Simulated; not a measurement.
{"formula": "Ca2BiO2(AsO4)", "space_group": "Cmc2_1", "property": "Seebeck coefficient against doping and temperature", "of": {"carriers": "electrons"}, "method": {"name": "Boltzmann equation at a constant relaxation time, on HSE06's bands with spin–orbit coupling, as our own script fitted them to its levels and r²SCAN's", "program": "The DFT code and BoltzTraP2 26.3.1"}, "notes": ["BoltzTraP2 interpolated the bands from 140 k-points that symmetry leaves distinct, and misses further points near the edges by about 1 meV.", "Each mass is that of one parabolic band with as many electrons and the same conductivity or Seebeck coefficient.", "The values without an axis are for grains of all orientations side by side.", "While one sign of carrier conducts, the coefficient depends on how the relaxation time changes with energy, and not on its length. The second set of values has scattering in proportion to the density of states, which in doped crystals missed measurements by more, nearly always falling short, and sometimes had the wrong sign.", "The highest power factor is sought among the dopings of 10¹⁷ to 10²¹ per cm³ that give the coefficient the carriers' own sign, and leave the Fermi level within 0.5 eV of the gap.", "Doping only moves the Fermi level in the static crystal's bands, which is crude at 10²¹ per cm³. Phonon drag and polarons are left out, and whether the crystal can be so doped or so heated isn't calculated.", "The remaining notes are on the crystal's structure and ground state.", "With spin–orbit coupling a gap in r²SCAN is usually too narrow, so it needn't be nearer the real one than the gap without."], "caution": "Some of these results are doubtful; see the notes after them.", "values": {"net_doping_per_cm3": [1e+18, 1e+19, 1e+20, 1e+21], "seebeck_coefficient_microvolt_per_K": {"300 K": [-563, -367, -184, -38], "600 K": [-648, -450, -254, -70], "900 K": [-683, -485, -287, -91]}, "seebeck_coefficient_with_scattering_by_density_of_states_microvolt_per_K": {"300 K": [-496, -301, -130, -42], "600 K": [-607, -410, -223, -73], "900 K": [-664, -466, -272, -96]}, "seebeck_coefficient_by_axis_microvolt_per_K": {"a": {"300 K": [-551, -354, -168, -20], "600 K": [-624, -425, -229, -39], "900 K": [-654, -455, -257, -51]}, "b": {"300 K": [-556, -360, -178, -30], "600 K": [-638, -440, -245, -50], "900 K": [-667, -469, -270, -61]}, "c": {"300 K": [-568, -372, -189, -42], "600 K": [-655, -457, -262, -76], "900 K": [-692, -493, -296, -99]}}, "conductivity_over_relaxation_time_1e18_per_ohm_m_s": {"300 K": [0.027, 0.27, 2.6, 22], "600 K": [0.025, 0.25, 2.4, 21], "900 K": [0.023, 0.23, 2.2, 20]}, "conductivity_over_relaxation_time_by_axis_1e18_per_ohm_m_s": {"a": {"300 K": [0.019, 0.19, 1.8, 10], "600 K": [0.015, 0.15, 1.4, 8.9], "900 K": [0.012, 0.12, 1.2, 7.7]}, "b": {"300 K": [0.0058, 0.057, 0.54, 4.1], "600 K": [0.0049, 0.049, 0.48, 3.7], "900 K": [0.0043, 0.043, 0.42, 3.2]}, "c": {"300 K": [0.057, 0.57, 5.6, 51], "600 K": [0.054, 0.54, 5.4, 50], "900 K": [0.052, 0.52, 5.2, 48]}}, "fermi_level_above_the_conduction_band_bottom_eV": {"300 K": [-0.1, -0.04, 0.03, 0.2], "600 K": [-0.26, -0.14, -0.02, 0.19], "900 K": [-0.44, -0.26, -0.08, 0.19]}, "conductivity_mass_in_electron_masses": {"300 K": [1.0, 1.0, 1.1, 1.3], "600 K": [1.1, 1.1, 1.2, 1.4], "900 K": [1.2, 1.2, 1.3, 1.4]}, "seebeck_mass_in_electron_masses": {"300 K": [1.7, 1.7, 1.8, 1.3], "600 K": [1.7, 1.6, 1.6, 1.2], "900 K": [1.5, 1.4, 1.4, 1.1]}, "highest_power_factor_over_relaxation_time_1e10_W_per_m_K2_s": {"300 K": 9.6, "600 K": 19, "900 K": 25}, "doping_at_that_power_factor_per_cm3": {"300 K": 2e+20, "600 K": 3e+20, "900 K": 4e+20}, "seebeck_coefficient_at_that_power_factor_microvolt_per_K": {"300 K": -137, "600 K": -169, "900 K": -179}, "gap_of_these_bands_eV": 4.16}, "structure": {"cell": {"a": 8.872, "b": 11.927, "c": 5.553}, "sites": [["Ca", "8b", 0.1973, 0.1061, 0], ["Bi", "4a", 0, 0.4099, 0.0096], ["As", "4a", 0, 0.1821, 0.4561], ["O", "4a", 0, 0.0522, 0.3276], ["O", "4a", 0, 0.1823, 0.7599], ["O", "8b", 0.1523, 0.4977, 0.7498], ["O", "8b", 0.1566, 0.2447, 0.344]], "relaxed_in": "r²SCAN", "starting_structure": "a measured one from the Crystallography Open Database"}, "ground_state": {"method": "r²SCAN", "program": "dft", "energy_above_hull_meV_per_atom": 0, "magnetic_order": "none"}, "notes_on_the_results": {"notes": ["The bands are r²SCAN's, corrected by a fit to HSE06's own levels at 38 k-points. Near the edges the fit misses a point that is left out of it by about 1 meV, on average.", "The bands have a gap of 4.16 eV, against a gap of 3.45 eV in r²SCAN with spin–orbit coupling.", "Within 0.3 eV of their bottom, the conduction bands have minima at a point near k = (0.62, 0.02, 0) (2 valleys, with one spin) and at the zone-boundary point k = (0.5, 0.5, 0) (2 valleys, with one spin, 0.04 eV higher). Here k is in the reciprocal axes of the conventional cell. Valleys with a barrier of under 15 meV between them count as one. Where the coupling parts the spins, a valley that is named for a point may lie beside it.", "The remaining notes are on the crystal's structure and ground state.", "Without spin–orbit coupling, a wide gap in r²SCAN of an oxide of Bi is typically within about 10% of the measured edge of absorption."], "on_the_method": {"known_error": "In our only tests with gaps over 1 eV in r²SCAN, on three oxides and TiCoSb, whose gaps reach 2.2 eV, it fell short of all 14 measured coefficients, typically by a third."}}, "run_times": {"this_property": ["r²SCAN+SOC single point with band energies, 7 runs (20 atoms, 36 k-points): from 20 s (bands at 8 k-points) to 71 s (bands at 49 k-points) on 16 vCPUs (AMD EPYC), summing to 5.4 min.", "Gaussian-process model of a hybrid's correction to the bands, 3 runs: 1 to 3 s each on 4 vCPUs (AMD EPYC), summing to 6 s.", "HSE06+SOC single point with band energies, 5 runs (20 atoms, 3×3×3 k-mesh, bands at 6 k-points, light settings): 2.6 to 4.2 min each on 32 vCPUs (AMD EPYC), summing to 17 min.", "BoltzTraP2, band interpolation and Boltzmann transport (20 atoms, 12 bands, 140 irreducible k-points): 9 s on 4 vCPUs (AMD EPYC).", "BoltzTraP2, band interpolation and search for valleys (20 atoms, 12 bands, 140 irreducible k-points): 4 s on 4 vCPUs (AMD EPYC).", "Together these used 10 vCPU-hours."]}}